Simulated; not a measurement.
{"formula": "Ag3SbO4", "space_group": "P4_122", "property": "Bader charges", "method": {"name": "r²SCAN, with Bader's analysis of the density", "program": "our DFT code", "known_error": "In our tests on over 100 crystals, our DFT code's and VASP's mean charges of an element differed by 0.01 e in the median, and by about 0.3 e at most, in perchlorates, where our DFT code's match a calculation with all the electrons."}, "notes": ["Sites are numbered by element in the order of the structure's list, and are given only where an element's atoms differ by 0.05 e or more.", "A Bader charge is not an oxidation state: in a salt it's usually smaller, and in an alloy it also counts how the atoms share the space.", "Our own script averages the atoms' charges, and gives any maximum of the density on a bond between two like atoms of a non-metal or metalloid to those atoms.", "The values leave out spin–orbit coupling.", "The remaining notes are on the crystal's structure and ground state.", "r²SCAN puts Cu's and Ag's filled d levels too high, so such a compound's gap is typically 0.8 to 1.5 eV too narrow, and can close."], "values": {"mean_charges_e": {"Ag": 0.62, "Sb": 2.98, "O": -1.21}, "charges_of_unlike_sites_e": {"Ag1": 0.62, "Ag2": 0.58, "Ag3": 0.67, "O1": -1.16, "O2": -1.26}, "mean_basin_volumes_Å3": {"Ag": 18.2, "Sb": 9.2, "O": 12.0}}, "structure": {"cell": {"a": 7.147, "c": 8.737}, "sites": [["Ag", "4a", 0, 0.1809, 0], ["Ag", "4a", 0, 0.738, 0], ["Ag", "4b", 0.5, 0.7991, 0], ["Sb", "4b", 0.5, 0.279, 0], ["O", "8d", 0.0864, 0.3047, 0.7337], ["O", "8d", 0.3042, 0.4842, 0.9799]], "relaxed_in": "r²SCAN", "starting_structure": "a calculated one from the Materials Project"}, "ground_state": {"method": "r²SCAN", "program": "our DFT code", "energy_above_hull_meV_per_atom": 6, "magnetic_order": "none"}, "run_times": {"this_property": ["Our DFT code, r²SCAN single point with Bader charges (32 atoms, 96 k-points): 85 s on 4 vCPUs (Intel Xeon)."]}}